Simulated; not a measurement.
{"material": "amorphous Si₅₇C₃₇H₆ at 2.329 g/cm³", "family": "covalent amorphous films", "design": {"base": "Si", "second": "H", "second_percent": 6, "third": "C", "third_percent": 37, "fourth": null, "fourth_percent": 0, "packing": 94}, "nominal_atomic_percent": {"C": 37.0, "H": 6.0, "Si": 57.0}, "method": "One cell of this glass, which learned potentials quenched from the melt and DFT then relaxed. One cell's values scatter about the glass's. Springs hindered gas molecules from forming while it was hot, and where there is Si they also hinder any O from bonding to C or H. The density is an input. So fast a quench leaves far more dangling bonds than a real film has, and the composition may really crystallise or unmix. VASP then calculated the cells in r²SCAN+rVV10 at one k-point, without spin. A cell counts as relaxed if no force is over 0.15 eV/Å. A learned potential proposes how the ions follow a strain or a field, and directions in which it slides are pinned. That can leave one cell's modulus a fifth too high. The moduli are Voigt's averages, an upper bound. Neighbours are counted within 0.4 Å of the sum of their covalent radii but not across four-membered rings, and their means are over the atoms other than hydrogen. The mean bond length averages each kind of bond's median, and leaves out bonds to hydrogen. The formation energy is from the elements' crystals and molecules, whose runs had their own cutoff and k-meshes, with no correction. The electrons' responses are plain r²SCAN's. The spectrum is of independent electrons on a finer mesh, with the empty bands raised by HSE06's shift. The index is at 633 nm, from ε∞ in a finite field, with that spectrum's dispersion. A defect's absorption can pull a cell's index below √ε∞.", "check_against_measurements": {"summary": "Against measurements on deposited films, at their measured densities, this method's mean error, and its root-mean-square error in a change, were: Young's modulus 15% high and 31% (9 cases, and 4 with no value); index 31% high and 76% (10 cases, and 7 with no value); dielectric constant κ 4% low and 23% (13 cases, and 1 with no value). Over amorphous materials of all sorts, they were 1% high and 2% for 50 bond lengths, and 1% high and 13% for 53 coordination numbers. The index did no better than predicting no change. No formation energy or thermal conductivity was compared.", "properties": {"Young's modulus": {"bar": "missed, with an error in a change of 31%, against a bar of 22% and 143% for predicting no change", "least_change_taken_as_resolved": "37%"}, "dielectric constant κ": {"bar": "missed, with an error in a change of 23%, against a bar of 15% and 40% for predicting no change", "least_change_taken_as_resolved": "27%"}, "mean bond length": {"bar": "missed, with an error in a change of 2.7% among films, against a bar of 2% and 22% for predicting no change", "least_change_taken_as_resolved": "4%"}, "mean coordination number": {"bar": "missed, with an error in a change of 13% (15% among films), against a bar of 10% and 69% for predicting no change", "least_change_taken_as_resolved": "17%"}}, "failed": {"refractive index": "an error in a change of 76%, against a bar of 3.5% and 18% for predicting no change"}}, "atoms_in_the_cell": {"C": 38, "H": 6, "Si": 58}, "density_g_per_cm3": 2.329, "youngs_modulus_gpa": 164.237, "mean_coordination": 3.917, "mean_bond_length_angstrom": 2.032, "formation_energy_ev_per_atom": 0.308, "pressure_gpa": -7.32, "bulk_modulus_gpa": 82.918, "shear_modulus_gpa": 70.194, "hse06_gap_between_levels_at_gamma_ev": 0.158, "failures": ["It gave no response to a field. Its gap in r²SCAN is under 0.25 eV, which is too narrow for a finite field."], "structure_from_the_learned_potential": {"cubic_cell_side_angstrom": 11.425, "positions_angstrom": {"C": [[10.028, 9.952, 6.133], [7.928, 10.554, 11.328], [1.452, 11.203, 0.019], [4.629, 1.605, 6.683], [5.58, 4.193, 2.215], [0.942, 0.031, 7.897], [1.567, 1.652, 5.257], [8.1, 3.721, 3.228], [5.567, 4.116, 5.087], [8.79, 3.192, 0.75], [2.445, 10.084, 3.031], [3.504, 0.48, 9.116], [3.479, 10.648, 6.029], [8.276, 8.905, 8.681], [8.984, 5.312, 7.96], [10.577, 2.525, 3.256], [9.528, 4.423, 5.405], [5.0, 7.288, 2.626], [11.051, 4.013, 2.846], [9.238, 0.528, 8.605], [2.985, 4.742, 3.098], [8.658, 1.219, 5.356], [6.656, 1.209, 1.788], [8.463, 10.29, 3.07], [5.883, 10.459, 8.913], [1.631, 2.105, 2.001], [4.167, 1.643, 3.682], [4.039, 6.236, 11.399], [7.368, 2.862, 7.485], [0.435, 5.733, 7.013], [0.68, 2.015, 10.176], [3.222, 6.152, 8.35], [6.04, 5.178, 9.176], [5.335, 10.171, 3.345], [10.615, 2.61, 7.471], [3.994, 9.569, 0.279], [2.124, 3.155, 7.828], [6.688, 7.811, 10.568]], "H": [[9.204, 5.846, 1.565], [1.91, 7.849, 0.531], [6.718, 5.471, 0.385], [1.469, 4.639, 0.855], [8.861, 7.086, 5.794], [5.426, 2.927, 10.767]], "Si": [[0.622, 1.344, 0.533], [3.174, 5.168, 10.058], [5.488, 0.546, 3.02], [6.354, 8.585, 8.832], [7.132, 3.024, 1.791], [1.474, 3.544, 9.539], [3.336, 1.087, 5.333], [9.813, 5.85, 9.578], [0.587, 6.751, 5.326], [3.315, 1.332, 1.955], [2.645, 5.757, 4.712], [8.467, 7.696, 10.055], [8.635, 8.446, 2.467], [4.427, 3.537, 3.6], [3.765, 9.723, 4.355], [10.423, 4.426, 7.051], [4.302, 7.394, 4.443], [9.078, 3.668, 10.413], [1.931, 10.019, 7.001], [7.613, 4.228, 8.664], [0.054, 7.043, 8.357], [8.851, 10.886, 4.9], [6.713, 7.163, 3.478], [1.683, 0.39, 9.676], [5.173, 1.225, 0.542], [0.891, 1.853, 6.968], [2.217, 5.008, 7.082], [9.887, 1.745, 1.517], [8.804, 1.741, 7.133], [5.905, 6.172, 10.795], [2.297, 7.865, 8.738], [1.465, 3.969, 2.179], [3.752, 2.225, 8.227], [7.205, 8.994, 0.545], [3.126, 7.963, 11.1], [5.176, 9.029, 1.745], [10.591, 10.878, 7.814], [8.348, 5.741, 6.234], [4.694, 10.966, 10.354], [8.221, 0.052, 1.51], [10.671, 5.219, 4.239], [6.963, 9.57, 4.131], [6.014, 2.778, 6.343], [4.907, 3.711, 9.561], [6.694, 4.745, 3.649], [4.341, 5.649, 1.839], [2.656, 10.524, 1.206], [7.958, 10.713, 9.475], [9.373, 4.446, 2.004], [10.366, 2.083, 9.271], [9.826, 8.772, 7.658], [0.222, 9.227, 5.466], [4.59, 11.28, 7.576], [9.125, 2.769, 4.453], [5.126, 6.403, 8.023], [5.871, 5.884, 5.838], [0.707, 1.537, 3.639], [0.839, 10.572, 3.658]]}}, "structure_relaxed_by_dft": {"cubic_cell_side_angstrom": 11.425, "positions_angstrom": {"C": [[10.023, 9.954, 6.163], [7.863, 10.602, 11.333], [1.487, 11.226, 0.02], [4.638, 1.603, 6.667], [5.564, 4.194, 2.201], [0.956, 0.052, 7.905], [1.558, 1.656, 5.263], [8.084, 3.728, 3.225], [5.558, 4.112, 5.078], [8.771, 3.157, 0.746], [2.445, 10.128, 3.011], [3.527, 0.485, 9.1], [3.489, 10.641, 6.015], [8.309, 8.905, 8.745], [9.011, 5.31, 7.975], [10.559, 2.525, 3.26], [9.532, 4.429, 5.398], [4.98, 7.276, 2.612], [11.042, 4.015, 2.837], [9.243, 0.542, 8.619], [2.97, 4.743, 3.09], [8.647, 1.222, 5.358], [6.611, 1.219, 1.796], [8.448, 10.253, 3.086], [5.888, 10.459, 8.873], [1.612, 2.083, 2.014], [4.151, 1.665, 3.701], [4.018, 6.217, 11.388], [7.369, 2.867, 7.475], [0.449, 5.723, 7.015], [0.678, 2.032, 10.186], [3.247, 6.145, 8.331], [6.057, 5.19, 9.156], [5.346, 10.162, 3.32], [10.619, 2.612, 7.473], [4.011, 9.543, 0.265], [2.143, 3.152, 7.815], [6.639, 7.821, 10.556]], "H": [[9.185, 5.826, 1.534], [1.878, 7.824, 0.492], [6.697, 5.478, 0.405], [1.453, 4.605, 0.823], [8.862, 7.101, 5.808], [5.515, 2.964, 10.754]], "Si": [[0.602, 1.346, 0.535], [3.183, 5.139, 10.038], [5.435, 0.537, 3.0], [6.393, 8.594, 8.831], [7.108, 3.025, 1.797], [1.414, 3.605, 9.515], [3.334, 1.09, 5.345], [9.817, 5.834, 9.612], [0.564, 6.766, 5.331], [3.316, 1.379, 1.977], [2.634, 5.743, 4.715], [8.481, 7.713, 10.186], [8.667, 8.406, 2.466], [4.424, 3.545, 3.6], [3.776, 9.722, 4.334], [10.433, 4.425, 7.06], [4.308, 7.372, 4.423], [9.072, 3.662, 10.416], [1.933, 10.015, 7.015], [7.634, 4.229, 8.654], [0.049, 7.025, 8.371], [8.874, 10.881, 4.903], [6.73, 7.176, 3.476], [1.704, 0.423, 9.659], [5.113, 1.204, 0.557], [0.902, 1.858, 6.988], [2.235, 4.991, 7.072], [9.857, 1.707, 1.543], [8.81, 1.745, 7.144], [5.896, 6.17, 10.788], [2.298, 7.841, 8.742], [1.453, 3.964, 2.169], [3.771, 2.228, 8.223], [7.242, 8.986, 0.529], [3.128, 7.937, 11.094], [5.207, 9.007, 1.725], [10.597, 10.877, 7.827], [8.376, 5.743, 6.249], [4.719, 10.97, 10.325], [8.157, 0.044, 1.515], [10.653, 5.25, 4.223], [6.952, 9.575, 4.175], [6.033, 2.762, 6.317], [4.948, 3.709, 9.547], [6.687, 4.759, 3.637], [4.327, 5.638, 1.821], [2.648, 10.458, 1.174], [7.956, 10.728, 9.492], [9.361, 4.42, 1.982], [10.367, 2.076, 9.277], [9.858, 8.771, 7.728], [0.218, 9.223, 5.5], [4.593, 11.272, 7.558], [9.111, 2.786, 4.455], [5.159, 6.43, 7.999], [5.89, 5.892, 5.82], [0.693, 1.561, 3.654], [0.838, 10.597, 3.684]]}}, "run_times": ["melt and quenches on learned NEPs in LAMMPS, and an anneal on PET-MAD-S 1.6, 6 runs (102 to 103 atoms): 2,154 to 3,937 s each on 4 vCPUs (Intel Xeon).", "r²SCAN+rVV10 relaxation in VASP, 5 runs (102 to 103 atoms): 386 to 682 s each on 16 vCPUs (AMD EPYC, Intel Xeon).", "r²SCAN response to a field in VASP, 2 runs (102 to 103 atoms): 1,143 to 1,739 s each on 16 vCPUs (Intel Xeon).", "r²SCAN+rVV10 force constants in VASP, 2 runs (102 to 103 atoms): 607 to 1,416 s each on 16 vCPUs (AMD EPYC).", "r²SCAN+rVV10 elastic constants in VASP, 5 runs (102 to 103 atoms): 638 to 1,100 s each on 16 vCPUs (AMD EPYC, Intel Xeon).", "HSE06 levels in VASP, 3 runs (102 to 103 atoms): 93 to 717 s each on 16 vCPUs (AMD EPYC).", "r²SCAN optical spectrum in VASP, 3 runs (102 to 103 atoms): 290 to 540 s each on 16 vCPUs (AMD EPYC, Intel Xeon).", "r²SCAN response to a field in VASP, with no result: 100 s on 16 vCPUs (Intel Xeon)."]}